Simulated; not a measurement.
{"material": "amorphous Ga₀.₉Y₀.₁O₀.₉₁N₀.₃₉ on monolayer WSe₂", "family": "amorphous insulators on monolayer channels", "design": {"channel": "WSe2", "host": "Ga", "guest": "Y", "share": 0.1, "nitrogen": 0.3}, "what": "one periodic stack of amorphous Ga₀.₉Y₀.₁O₀.₉₁N₀.₃₉ and monolayer WSe₂, with two interfaces", "formula": "Ga58W12Y6H8N26O61Se24", "method": "A stack is periodic, with one perfect trigonal prismatic sheet of 12 formula units between the two faces of a film of the insulator. The film was melted and quenched alone by the learned potential PET-MAD, with every mass set to 25 u, and four hydrogens on each face, which extra anions balance (two H₂O in an oxide). Restraints kept it within 21 Å, the anions apart, and each hydrogen on an anion near its face. That potential, with D3's dispersion, laid the sheet on the film and set the stack's height. Then r²SCAN+rVV10 relaxed its atoms for up to about eight steps at Γ, and r²SCAN at one other k-point lined up the sheet and the film's middle by the potentials at their atoms. The insulator's edges are medians over 6 cells of the glass alone, which PET-MAD quenched and r²SCAN relaxed. They are from PBE0 with 1/ε∞ of exact exchange, in one snapshot of PET-MAD's zero-point and 300 K vibrations. The sheet is cut from the 2H crystal, as r²SCAN+rVV10 relaxes that. Its edges are the free sheet's in HSE06, each moved as spin–orbit coupling moves r²SCAN's. The code is our DFT code, but for the crystal, the spin–orbit shifts and the glass's ε∞, which are VASP's.", "check_against_measurements": {"summary": "This method failed its check, against 20 barriers for holes by photoemission on MoS₂ and WS₂ of one or more layers. A change of insulator was 1.31 eV off (root mean square), where 0.5 was allowed and predicting no change gives 1.28. The values were 1.0 eV off, and the worst, one each of TiO₂ and ZnO, 2.5 eV. Three changes of channel on silica were 0.95 eV off, against 0.57. Six conduction edges by internal photoemission were from 0.4 eV too low to 1.4 eV too high. These figures are from before hydrogen was tethered to the anions in the melt. The channel's gap, which the barrier for electrons subtracts, is unchecked, as are the density, the permittivity and the bonds.", "properties": {}}, "caveats": ["The barriers rest on the dipoles of the film's faces, which the potential and the assumed amount of hydrogen set, and the standard errors leave that out. The potential feels no long-range field, and nothing keeps a film unpolarised. So a stack's barriers are for the film's middle, between faces whose own can differ by 2 eV. An insulator that is grown on a sheet may meet it quite differently, and its screening of the sheet's gap isn't included.", "A stack has a gap if r²SCAN gives it over 0.3 eV at its one k-point. The others are averaged in, and the mean is unsound if they are the majority.", "By our own rule, a cell is partly crystallised if its cations' strongest Bragg peak is over half a perfect crystal's. Glassy ones have 0.15 to 0.4 of it, and some lie between.", "The hybrid's gaps of these glasses can miss those of real films by about 2 eV either way. Silica's is 9.9 eV against a measured 8.9 (Afanas'ev and Stesmans, 2000).", "The quick quench leaves defects in some films, such as molecules of water, or silicon with under four anions."], "this_stack": {"electron_barrier_ev": 0.481, "hole_barrier_ev": 1.291, "r2scan_gap_at_one_k_point_ev": 1.416}, "mean_of_all_stacks": {"electron_barrier_ev": -0.266, "hole_barrier_ev": 2.03, "percent_with_a_gap": 93.75}, "partly_crystallised": false, "strongest_bragg_peak_of_the_cations": 0.194, "closest_pair_across_without_hydrogen": {"atoms": "Se–O", "angstrom": 3.27}, "hydrogens_on_no_anion": 0, "oxygens_with_two_or_more_hydrogens": 0, "quench_ps": 15.6, "structure_from_learned_potential": {"lattice_angstrom": [[11.424, 0.0, 0.0], [-5.712, 9.894, 0.0], [0.0, 0.0, 26.858]], "sites_fractional": [["W", 0.1639, 0.6502, 0.0624], ["Se", 0.8318, 0.3189, 0.0006], ["Se", 0.8323, 0.318, 0.1244], ["W", 0.3336, 0.9865, 0.0627], ["Se", 0.9987, 0.6514, 0.0003], ["Se", 0.9996, 0.6529, 0.1246], ["W", 0.166, 0.1531, 0.0619], ["Se", 0.8326, 0.8182, 0.0003], ["Se", 0.8323, 0.8188, 0.124], ["W", 0.3344, 0.4856, 0.0621], ["Se", 0.9991, 0.1516, 0.0], ["Se", 0.9989, 0.1516, 0.124], ["W", 0.5017, 0.8182, 0.0626], ["Se", 0.1659, 0.4848, 0.0004], ["Se", 0.1655, 0.4831, 0.1228], ["W", 0.4998, 0.3187, 0.0628], ["Se", 0.1665, 0.9849, 0.0005], ["Se", 0.1658, 0.9871, 0.1232], ["W", 0.6656, 0.6517, 0.0625], ["Se", 0.3338, 0.3188, 0.0005], ["Se", 0.3324, 0.3185, 0.1243], ["W", 0.8322, 0.9853, 0.0622], ["Se", 0.5001, 0.652, 0.0001], ["Se", 0.4997, 0.6517, 0.1246], ["W", 0.6657, 0.1517, 0.0627], ["Se", 0.3318, 0.8166, 0.0023], ["Se", 0.3339, 0.8177, 0.1235], ["W", 0.8325, 0.4854, 0.0629], ["Se", 0.4994, 0.152, 0.0007], ["Se", 0.4994, 0.1518, 0.1248], ["W", 0.9987, 0.8182, 0.0622], ["Se", 0.6664, 0.4852, 0.0008], ["Se", 0.666, 0.4857, 0.1248], ["W", 0.9977, 0.3171, 0.062], ["Se", 0.6658, 0.9855, 0.0003], ["Se", 0.6665, 0.9852, 0.1246], ["O", 0.7097, 0.2135, 0.7812], ["Ga", 0.0984, 0.275, 0.5751], ["O", 0.3179, 0.5221, 0.4836], ["O", 0.3281, 0.2823, 0.5091], ["N", 0.5044, 0.7413, 0.5592], ["O", 0.7818, 0.7233, 0.5794], ["Ga", 0.4125, 0.478, 0.6204], ["O", 0.3011, 0.5993, 0.3748], ["O", 0.649, 0.7009, 0.4763], ["O", 0.3707, 0.8666, 0.6798], ["N", 0.3956, 0.9248, 0.8879], ["Ga", 0.5154, 0.3763, 0.5212], ["O", 0.5337, 0.4562, 0.5806], ["O", 0.8314, 0.9084, 0.8566], ["O", 0.2234, 0.9495, 0.4866], ["Ga", 0.163, 0.6141, 0.8223], ["Y", 0.1508, 0.5033, 0.3075], ["Ga", 0.5091, 0.1208, 0.372], ["O", 0.0751, 0.0167, 0.4224], ["O", 0.4702, 0.9748, 0.5096], ["N", 0.129, 0.3104, 0.72], ["Ga", 0.3541, 0.459, 0.3725], ["Ga", 0.8122, 0.1944, 0.3023], ["Ga", 0.8878, 0.0957, 0.4953], ["O", 0.7874, 0.4822, 0.3921], ["O", 0.8519, 0.335, 0.2548], ["N", 0.233, 0.4424, 0.6076], ["N", 0.5603, 0.6296, 0.6509], ["O", 0.3944, 0.5546, 0.743], ["Ga", 0.2327, 0.593, 0.4435], ["Ga", 0.4178, 0.3092, 0.2952], ["N", 0.0441, 0.2744, 0.5076], ["Ga", 0.118, 0.4052, 0.6686], ["Y", 0.1637, 0.1263, 0.3598], ["O", 0.7635, 0.9329, 0.6217], ["Ga", 0.6106, 0.8896, 0.2841], ["O", 0.1542, 0.6598, 0.7531], ["Ga", 0.1973, 0.5898, 0.5931], ["O", 0.4896, 0.8865, 0.2408], ["N", 0.078, 0.5396, 0.6519], ["Ga", 0.0091, 0.5884, 0.7067], ["O", 0.2101, 0.8639, 0.2196], ["O", 0.2801, 0.777, 0.5867], ["N", 0.537, 0.1779, 0.7048], ["Ga", 0.6439, 0.6226, 0.3064], ["Ga", 0.0774, 0.1228, 0.7221], ["O", 0.2564, 0.1607, 0.7321], ["O", 0.5842, 0.184, 0.4352], ["Ga", 0.3807, 0.1782, 0.6817], ["Ga", 0.5352, 0.0245, 0.6738], ["Ga", 0.7785, 0.9612, 0.6994], ["Ga", 0.8653, 0.9388, 0.2664], ["O", 0.8962, 0.9521, 0.5212], ["O", 0.4057, 0.354, 0.6717], ["Y", 0.6783, 0.5075, 0.6569], ["O", 0.5192, 0.2207, 0.5355], ["O", 0.2238, 0.5994, 0.2322], ["Ga", 0.342, 0.8923, 0.4604], ["O", 0.9473, 0.7347, 0.4932], ["Ga", 0.7385, 0.7843, 0.8013], ["Ga", 0.9754, 0.4035, 0.4984], ["Ga", 0.9513, 0.8055, 0.3487], ["N", 0.1994, 0.3162, 0.4068], ["Ga", 0.0146, 0.2846, 0.4018], ["O", 0.3271, 0.6416, 0.8415], ["O", 0.1252, 0.1325, 0.5853], ["O", 0.5921, 0.6122, 0.8248], ["Ga", 0.2304, 0.8718, 0.6365], ["Ga", 0.5674, 0.6563, 0.7185], ["O", 0.0282, 0.4172, 0.8188], ["N", 0.3815, 0.9311, 0.389], ["N", 0.3722, 0.9683, 0.7886], ["N", 0.4956, 0.2845, 0.8108], ["Ga", 0.9785, 0.5645, 0.3948], ["Ga", 0.0812, 0.7193, 0.5327], ["Ga", 0.2486, 0.9209, 0.843], ["O", 0.8154, 0.7845, 0.4009], ["O", 0.6692, 0.2099, 0.3309], ["O", 0.8717, 0.1025, 0.4245], ["O", 0.8239, 0.6607, 0.3098], ["N", 0.9232, 0.8117, 0.7909], ["N", 0.2804, 0.3587, 0.8098], ["O", 0.1393, 0.8482, 0.6986], ["Ga", 0.4524, 0.8047, 0.3802], ["N", 0.0389, 0.4573, 0.4307], ["N", 0.6235, 0.8941, 0.3538], ["O", 0.7793, 0.0452, 0.2649], ["O", 0.3166, 0.0602, 0.6284], ["Ga", 0.099, 0.3137, 0.7933], ["O", 0.0067, 0.1209, 0.7888], ["Ga", 0.9658, 0.8205, 0.7204], ["Ga", 0.1522, 0.9773, 0.2528], ["N", 0.6715, 0.8278, 0.7456], ["Ga", 0.3219, 0.3656, 0.7337], ["N", 0.1146, 0.7338, 0.8516], ["Ga", 0.9227, 0.4272, 0.6088], ["O", 0.0024, 0.9693, 0.2258], ["N", 0.0292, 0.5322, 0.5518], ["O", 0.5625, 0.0256, 0.605], ["Ga", 0.0151, 0.9857, 0.8266], ["Ga", 0.4037, 0.5521, 0.8146], ["O", 0.98, 0.2729, 0.3337], ["Ga", 0.6392, 0.7537, 0.6005], ["O", 0.7492, 0.0997, 0.5342], ["Ga", 0.7, 0.3657, 0.4426], ["N", 0.9533, 0.9664, 0.6901], ["Y", 0.7726, 0.4421, 0.308], ["O", 0.9434, 0.2636, 0.6105], ["O", 0.4294, 0.7641, 0.4477], ["Ga", 0.5161, 0.1495, 0.7782], ["O", 0.9857, 0.5235, 0.3277], ["N", 0.803, 0.5079, 0.8227], ["Ga", 0.7916, 0.9358, 0.3832], ["O", 0.8904, 0.6523, 0.6886], ["O", 0.6873, 0.7779, 0.2671], ["Y", 0.2888, 0.0946, 0.5484], ["O", 0.7876, 0.3318, 0.4939], ["N", 0.1879, 0.0486, 0.8512], ["Ga", 0.0666, 0.8676, 0.4473], ["O", 0.9232, 0.972, 0.333], ["Ga", 0.9454, 0.6791, 0.8273], ["Ga", 0.485, 0.6833, 0.4955], ["O", 0.2934, 0.3661, 0.3101], ["Ga", 0.4646, 0.8768, 0.5656], ["Ga", 0.8084, 0.7662, 0.5126], ["O", 0.402, 0.1962, 0.3482], ["N", 0.5419, 0.5594, 0.3665], ["Ga", 0.2786, 0.845, 0.74], ["O", 0.0996, 0.846, 0.5836], ["O", 0.3089, 0.1647, 0.2462], ["Ga", 0.6291, 0.4674, 0.8004], ["Ga", 0.2155, 0.846, 0.3512], ["Ga", 0.6231, 0.1528, 0.5078], ["Ga", 0.7573, 0.0952, 0.6078], ["O", 0.1997, 0.7161, 0.4806], ["Ga", 0.7398, 0.2591, 0.7062], ["O", 0.5855, 0.4446, 0.2765], ["Ga", 0.2207, 0.3304, 0.4759], ["Ga", 0.8485, 0.3829, 0.8], ["N", 0.0571, 0.7521, 0.3938], ["Y", 0.9621, 0.9315, 0.6036], ["Ga", 0.3118, 0.787, 0.2466], ["O", 0.8924, 0.4139, 0.7306], ["O", 0.6193, 0.4617, 0.4653], ["O", 0.2574, 0.7392, 0.3107], ["O", 0.6289, 0.5264, 0.7342], ["N", 0.134, 0.9325, 0.3188], ["Ga", 0.6617, 0.6125, 0.4189], ["N", 0.7323, 0.0967, 0.6819], ["Ga", 0.3158, 0.2164, 0.8253], ["O", 0.762, 0.3686, 0.6389], ["H", 0.2233, 0.5651, 0.1991], ["H", 0.3018, 0.2051, 0.2154], ["H", 0.1375, 0.7985, 0.1987], ["H", 0.8263, 0.3017, 0.2211], ["H", 0.8019, 0.9705, 0.8667], ["H", 0.3812, 0.9131, 0.9253], ["H", 0.4852, 0.0088, 0.8805], ["H", 0.3991, 0.8428, 0.8742]]}, "structure_after_r2scan": {"lattice_angstrom": [[11.424, 0.0, 0.0], [-5.712, 9.894, 0.0], [0.0, 0.0, 26.858]], "sites_fractional": [["W", 0.1189, 0.5944, 0.0527], ["Se", 0.7874, 0.2626, 0.9905], ["Se", 0.7878, 0.2625, 0.1148], ["W", 0.2876, 0.93, 0.0523], ["Se", 0.9537, 0.5951, 0.9898], ["Se", 0.9538, 0.5962, 0.1151], ["W", 0.1208, 0.0965, 0.0521], ["Se", 0.7875, 0.7622, 0.99], ["Se", 0.7883, 0.7631, 0.1147], ["W", 0.2881, 0.4301, 0.0525], ["Se", 0.9544, 0.0961, 0.9898], ["Se", 0.9543, 0.0957, 0.1147], ["W", 0.4557, 0.7627, 0.0526], ["Se", 0.1208, 0.4291, 0.9902], ["Se", 0.1206, 0.4285, 0.1147], ["W", 0.4547, 0.2639, 0.0529], ["Se", 0.1209, 0.9292, 0.9896], ["Se", 0.1198, 0.9296, 0.1137], ["W", 0.6212, 0.5961, 0.0526], ["Se", 0.2883, 0.2636, 0.9902], ["Se", 0.287, 0.2628, 0.1147], ["W", 0.7882, 0.9295, 0.0524], ["Se", 0.4548, 0.5962, 0.9901], ["Se", 0.4549, 0.5963, 0.115], ["W", 0.621, 0.0955, 0.0529], ["Se", 0.2858, 0.7599, 0.9912], ["Se", 0.288, 0.7625, 0.1141], ["W", 0.7876, 0.4298, 0.0527], ["Se", 0.4553, 0.0986, 0.991], ["Se", 0.4544, 0.0963, 0.1149], ["W", 0.954, 0.7618, 0.0521], ["Se", 0.6212, 0.4298, 0.9903], ["Se", 0.6213, 0.43, 0.1151], ["W", 0.9543, 0.262, 0.0525], ["Se", 0.6215, 0.9294, 0.9903], ["Se", 0.622, 0.9292, 0.1151], ["O", 0.7186, 0.2264, 0.784], ["Ga", 0.1096, 0.2886, 0.5778], ["O", 0.3291, 0.5353, 0.4846], ["O", 0.3373, 0.2944, 0.5113], ["N", 0.513, 0.7518, 0.5625], ["O", 0.7939, 0.7387, 0.5812], ["Ga", 0.4232, 0.4921, 0.6232], ["O", 0.3102, 0.616, 0.3766], ["O", 0.6603, 0.7155, 0.4789], ["O", 0.3805, 0.881, 0.6826], ["N", 0.4115, 0.9273, 0.8867], ["Ga", 0.5245, 0.3888, 0.5237], ["O", 0.5427, 0.4676, 0.5834], ["O", 0.8411, 0.9225, 0.86], ["O", 0.2362, 0.9653, 0.4875], ["Ga", 0.1709, 0.6252, 0.8256], ["Y", 0.1602, 0.5149, 0.3075], ["Ga", 0.5175, 0.1328, 0.3739], ["O", 0.0839, 0.0256, 0.4224], ["O", 0.4814, 0.9868, 0.5121], ["N", 0.1384, 0.3225, 0.7234], ["Ga", 0.3636, 0.4756, 0.3747], ["Ga", 0.8212, 0.204, 0.3052], ["Ga", 0.8996, 0.1102, 0.4979], ["O", 0.7962, 0.493, 0.3941], ["O", 0.8614, 0.3436, 0.2569], ["N", 0.243, 0.4552, 0.6107], ["N", 0.5721, 0.6423, 0.654], ["O", 0.4038, 0.5676, 0.7463], ["Ga", 0.2422, 0.6065, 0.4455], ["Ga", 0.4253, 0.3254, 0.2979], ["N", 0.0554, 0.2889, 0.5102], ["Ga", 0.1252, 0.4152, 0.6714], ["Y", 0.1707, 0.1381, 0.3606], ["O", 0.7738, 0.9458, 0.6244], ["Ga", 0.6213, 0.8999, 0.2859], ["O", 0.1618, 0.6719, 0.7566], ["Ga", 0.2067, 0.6023, 0.5962], ["O", 0.4979, 0.8881, 0.2421], ["N", 0.0872, 0.5514, 0.6548], ["Ga", 0.0186, 0.6027, 0.7091], ["O", 0.2363, 0.8934, 0.2203], ["O", 0.29, 0.7895, 0.5895], ["N", 0.5474, 0.1933, 0.7073], ["Ga", 0.6544, 0.6344, 0.3089], ["Ga", 0.0874, 0.1346, 0.726], ["O", 0.2673, 0.1741, 0.7355], ["O", 0.5921, 0.1961, 0.437], ["Ga", 0.3893, 0.1911, 0.6845], ["Ga", 0.5449, 0.0391, 0.6764], ["Ga", 0.7877, 0.9731, 0.7017], ["Ga", 0.8754, 0.9506, 0.2678], ["O", 0.9098, 0.9674, 0.5234], ["O", 0.4148, 0.3669, 0.6743], ["Y", 0.6816, 0.5108, 0.6618], ["O", 0.5284, 0.2327, 0.5375], ["O", 0.2281, 0.6097, 0.2302], ["Ga", 0.3537, 0.9058, 0.4626], ["O", 0.9585, 0.7484, 0.4951], ["Ga", 0.7497, 0.7967, 0.8043], ["Ga", 0.9855, 0.4159, 0.5008], ["Ga", 0.9614, 0.8163, 0.3505], ["N", 0.2104, 0.329, 0.4085], ["Ga", 0.0262, 0.2989, 0.4037], ["O", 0.3364, 0.6547, 0.8442], ["O", 0.1355, 0.1454, 0.5876], ["O", 0.6025, 0.6256, 0.8287], ["Ga", 0.2401, 0.8845, 0.6388], ["Ga", 0.577, 0.6678, 0.7217], ["O", 0.0369, 0.4286, 0.8223], ["N", 0.3915, 0.942, 0.3904], ["N", 0.3778, 0.9827, 0.7903], ["N", 0.5059, 0.2951, 0.8168], ["Ga", 0.9875, 0.5748, 0.3965], ["Ga", 0.0902, 0.7305, 0.5349], ["Ga", 0.259, 0.9319, 0.8461], ["O", 0.8249, 0.7966, 0.4025], ["O", 0.6778, 0.2208, 0.3329], ["O", 0.8838, 0.1156, 0.4269], ["O", 0.8333, 0.6706, 0.3124], ["N", 0.9344, 0.8249, 0.7938], ["N", 0.2912, 0.3715, 0.8132], ["O", 0.145, 0.8547, 0.7004], ["Ga", 0.4668, 0.8195, 0.3832], ["N", 0.0491, 0.4699, 0.4333], ["N", 0.6367, 0.9103, 0.3557], ["O", 0.7888, 0.0567, 0.2664], ["O", 0.3254, 0.073, 0.631], ["Ga", 0.1097, 0.3266, 0.7965], ["O", 0.0193, 0.1334, 0.7929], ["Ga", 0.9727, 0.8315, 0.7229], ["Ga", 0.16, 0.9877, 0.2544], ["N", 0.6834, 0.8394, 0.7484], ["Ga", 0.3316, 0.3786, 0.7368], ["N", 0.1239, 0.7454, 0.8557], ["Ga", 0.9327, 0.4399, 0.6115], ["O", 0.0117, 0.9811, 0.2266], ["N", 0.0393, 0.5446, 0.5543], ["O", 0.5727, 0.0377, 0.6076], ["Ga", 0.0262, 0.9974, 0.8304], ["Ga", 0.414, 0.5649, 0.8177], ["O", 0.9905, 0.2829, 0.3357], ["Ga", 0.6507, 0.7656, 0.6032], ["O", 0.7612, 0.114, 0.5369], ["Ga", 0.7085, 0.3776, 0.4449], ["N", 0.9634, 0.9794, 0.693], ["Y", 0.7813, 0.4518, 0.3099], ["O", 0.9548, 0.2765, 0.6138], ["O", 0.4422, 0.7791, 0.4504], ["Ga", 0.524, 0.1628, 0.7809], ["O", 0.9932, 0.5298, 0.33], ["N", 0.8123, 0.5197, 0.8272], ["Ga", 0.8046, 0.9496, 0.3853], ["O", 0.8943, 0.6613, 0.6923], ["O", 0.6986, 0.7893, 0.2694], ["Y", 0.2981, 0.1063, 0.5506], ["O", 0.7974, 0.3435, 0.4956], ["N", 0.1986, 0.0602, 0.8563], ["Ga", 0.0787, 0.8792, 0.4487], ["O", 0.9335, 0.9844, 0.3342], ["Ga", 0.9561, 0.6914, 0.8296], ["Ga", 0.4953, 0.6963, 0.4983], ["O", 0.3048, 0.3891, 0.3111], ["Ga", 0.4741, 0.8884, 0.5684], ["Ga", 0.8207, 0.7817, 0.5146], ["O", 0.4097, 0.2085, 0.3495], ["N", 0.5518, 0.5746, 0.3691], ["Ga", 0.2866, 0.8565, 0.7424], ["O", 0.1107, 0.8601, 0.585], ["O", 0.3066, 0.1821, 0.25], ["Ga", 0.6373, 0.4782, 0.8051], ["Ga", 0.225, 0.856, 0.3525], ["Ga", 0.6335, 0.1652, 0.5106], ["Ga", 0.7676, 0.1078, 0.6107], ["O", 0.211, 0.7299, 0.483], ["Ga", 0.7503, 0.2714, 0.7097], ["O", 0.5943, 0.4571, 0.2792], ["Ga", 0.2308, 0.3435, 0.4778], ["Ga", 0.8578, 0.3954, 0.8029], ["N", 0.0671, 0.7628, 0.3952], ["Y", 0.9732, 0.9444, 0.6064], ["Ga", 0.3193, 0.7969, 0.2466], ["O", 0.9018, 0.4282, 0.7338], ["O", 0.628, 0.4738, 0.4675], ["O", 0.2575, 0.7471, 0.3095], ["O", 0.6325, 0.5327, 0.7386], ["N", 0.1425, 0.9417, 0.3202], ["Ga", 0.6717, 0.6261, 0.4216], ["N", 0.7418, 0.1096, 0.6846], ["Ga", 0.3253, 0.2286, 0.8298], ["O", 0.7716, 0.3796, 0.6414], ["H", 0.2336, 0.578, 0.1976], ["H", 0.2866, 0.2227, 0.222], ["H", 0.2259, 0.8904, 0.1844], ["H", 0.8285, 0.3034, 0.2247], ["H", 0.8133, 0.9877, 0.8671], ["H", 0.4093, 0.9203, 0.9243], ["H", 0.501, 0.0078, 0.876], ["H", 0.4066, 0.8411, 0.8722]]}, "definitions": "The barrier for holes is the channel's valence edge less the insulator's, and that for electrons is the insulator's conduction edge less the channel's. By our own rule, the glass's valence edge passes over one filled level for every 20 anions, which in oxides usually puts it 0.2 to 0.7 eV under the highest, and with nitrogen can put it further. Its conduction edge passes over up to as many empty levels that are spread over fewer than ten atoms.", "run_times": ["r²SCAN and HSE06 on the channel in our DFT code, 2 runs (3 to 12 atoms): 24 to 45 s each on 16 vCPUs (AMD EPYC, Intel Xeon).", "melt, quench and vibrations of the glass with PET-MAD, 6 runs (122 atoms): 3,070 to 3,179 s each on 4 vCPUs (AMD EPYC).", "r²SCAN relaxation of the glass in our DFT code, 6 runs (122 atoms): 393 to 597 s each on 16 vCPUs (AMD EPYC).", "levels of the glass in our DFT code, once with HSE06 and twice with dielectric-dependent PBE0, 6 runs (122 atoms): 424 to 635 s each on 16 vCPUs (AMD EPYC).", "melt and quench of the film with PET-MAD, 16 runs (159 atoms): 1,515 to 3,329 s each on 4 vCPUs (AMD EPYC, Intel Xeon).", "relaxation of the sheet on the film with PET-MAD and D3, 16 runs (195 atoms): 482 to 819 s each on 4 vCPUs (AMD EPYC, Intel Xeon).", "r²SCAN+rVV10 relaxation of the stack in our DFT code, 16 runs (195 atoms): 88 to 171 s each on 16 vCPUs (AMD EPYC, Intel Xeon)."]}